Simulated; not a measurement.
{"fragment": "CHCCCHCHC", "formula": "C6H3", "covered_by": "O*, 6 in the cell, or 5.6 a nm²", "face": "Rh(211)", "about": "Part of a network of reactions for the thermal atomic layer deposition of Rh on itself. The slab was cut from the crystal at rev-vdW-DF2's lattice (a = 3.811 Å), and is 8.4 Å thick, with its lowest 50% of atoms held. It has (111) terraces three atoms wide, between (100) steps. In rev-vdW-DF2's tests of this slab with Cl, CO and an adatom, a finer k-mesh than the energies' moved an energy of adsorption by up to 0.02 eV (1.3%), a wider cell (where the site was the same) by 0.006 eV (0.4%), and more held layers by 0.03 eV (1.7%), where the percentages are of those energies' mean size. The clean slab has no moment in rev-vdW-DF2, but r²SCAN+rVV10 has a magnetic state that is 2 meV an atom lower, which isn't used.", "method": "Plane-wave PAW DFT in our DFT code. rev-vdW-DF2 made the structures and vibrations, from starts that learned potentials proposed, and r²SCAN+rVV10, optB88-vdW and RPBE are single points on those structures. optB88-vdW is close kin to rev-vdW-DF2, so their agreement shows little. RPBE has no dispersion, so it binds large fragments too weakly, to the slab and to each other. A star marks what is adsorbed. Energies are electronic, with no zero-point energy unless they say so. PET-MAD ran with D3 dispersion. The slab is Rh72, with its lowest 36 atoms held, in a cell of 1.07 nm² by 25 Å, with a dipole correction. Its k-mesh is 2×2 shifted for structures and 3×3 for energies, which are extrapolated from a Gaussian smearing of 0.2 eV. Each energy had a search for lower electronic states. rev-vdW-DF2's also tested for a magnet, and the other methods have spin only where it found one. In a bond or a structure the slab's atoms are marked (s) and the layer's (l), and z is from the slab's highest atom under the layer alone. Atoms count as bonded within 1.22 times the sum of their covalent radii plus 0.1 Å, and hollows of different stacking aren't told apart. Wavenumbers are with the slab held still, so by the reduced mass the stretch of a bond to one of its atoms is too low, by up to about half where that atom is much the lighter. The layer is held still too, so the stretch of a heavy atom's bond to one of its light atoms can be several times too low. The layer's copies are spectators, and whatever the equation names is added to them. Every structure has that same count, which stay whole on the slab but are arranged anew, and its energy is taken against the layer alone, as its own search arranged it, which needn't be the lowest way. What is added can squeeze the spectators into the rest of a small cell, which can cost more than on a wide face at this coverage. Only a metal atom that is added, bare or in a complex, may bond to spectators, and not if one of its ligands is their like. Any other bond to one counts as another species, and so as another step. Whether such a layer would form, or last at a process's temperature, isn't tested here.", "the_layer_alone_in_rev-vdW-DF2": {"copies_by_their_bonds": {"O to 3 Rh": 6}}, "known_errors": ["Against 9 binding energies of H, O and small molecules on Ru, Rh and Ir, derived from measurements, the mean absolute error was 0.33 eV (29% of the mean size) in rev-vdW-DF2, 0.49 (43%) in r²SCAN+rVV10, 0.33 (29%) in optB88-vdW and 0.29 (25%) in RPBE. In rev-vdW-DF2, all of them were too strong. RPBE's error is mostly that of NH₃ and two alkanes, which it binds too weakly or not at all. In rev-vdW-DF2, 7 differences between them of over 0.2 eV (0.61 on average) were 25% off, and 100% had the right sign. So rev-vdW-DF2 missed our pass mark (0.2 eV and 25%, with differences under 50% off and 85% right in sign). Trends between faces are barely tested. No measured case had a halogen, a precursor or a large ligand, or was on Mo or a compound.", "That check is of clean faces. Among spectators only two values were checked, water's binding among O on Ru and CO's barrier to burning among O on Rh (with 0.44 of a layer, against the measured 0.5), and the mean absolute error was 0.18 eV (20% of the mean size) in rev-vdW-DF2, 0.33 (37%) in r²SCAN+rVV10, 0.18 (21%) in optB88-vdW and 0.27 (30%) in RPBE. These are too few for a pass.", "A lower arrangement may exist. A fragment that is no step's reactant has seldom had such a start.", "Of 161 random states and tops on covered faces, a search twice as long from another seed found one lower by over 0.1 eV for 29 (18%), by 1.12 eV at most, and only a higher one for 25. It found one for 1 of the 2 that had none.", "In 14 random cases with no spin in the narrower cells, VASP's r²SCAN+rVV10 gave the saddles' heights over their two ends within 0.008 eV of this program's on average (1.0% of their mean size), and 0.04 eV at worst."], "search": "The learned potential PET-MAD relaxed 68 starts, and then 32 changes to the lowest. Some were set aside, as it bonded to a spectator (5 starts); it broke up (4 starts); a spectator rose out of contact with the slab (3 starts). Another learned potential relaxed the lowest again. DFT relaxed 6 of the proposed structures. The given state is from one that was taken from the path of a step.", "reaction": "6 CH4(g) → CHCCCHCHC* + 10.5 H2(g)", "its_energy_eV": {"covered": {"rev-vdW-DF2": 6.99, "r²SCAN+rVV10": 7.73, "optB88-vdW": 7.28, "RPBE": 9.33, "range": "2.34 eV, 30% of their mean size (0.74 eV without RPBE)", "signs": "agree"}, "clean": {"rev-vdW-DF2": 5.87, "r²SCAN+rVV10": 6.47, "optB88-vdW": 6.07, "RPBE": 8.04}}, "rise_from_the_clean_face_eV": {"rev-vdW-DF2": 1.13, "r²SCAN+rVV10": 1.27, "optB88-vdW": 1.21, "RPBE": 1.29, "range": "0.16 eV, 13% of their mean size (0.14 eV without RPBE)", "signs": "agree"}, "in_rev-vdW-DF2": {"bonded": "C to 4 Rh; C to 1 Rh (×2); C to 2 Rh (×3)", "bonded_on_the_clean_face": "C to 3 Rh (×2); C to 1 Rh; C to 2 Rh (×2)", "bonds_to_the_slab_Å": {"C1–Rh(s)": [2.02, 2.09, 2.16, 2.17], "C2–Rh(s)": [2.3], "C4–Rh(s)": [2.18], "C6–Rh(s)": [1.93, 2.28], "C7–Rh(s)": [2.09, 2.2], "C8–Rh(s)": [1.98, 2.08]}, "own_bonds_Å": {"C1–C2": 1.47, "C2–H3": 1.1, "C2–C4": 1.42, "C4–H5": 1.09, "C4–C6": 1.45, "C6–C7": 1.4, "C7–C8": 1.42, "C8–H9": 1.1}, "bader_charge_e": -0.73, "bader_charges_e": {"C1": -0.39, "C2": -0.05, "H3": 0.09, "C4": -0.05, "H5": 0.09, "C6": -0.16, "C7": -0.16, "C8": -0.2, "H9": 0.09}, "work_function_eV": {"the_layer_alone": 5.67, "with_it": 5.24}, "wavenumbers_cm-1": "202 250 272 311 358 369 383 419 453 503 570 654 717 777 787 875 903 997 1001 1090 1123 1296 1325 1410 3013 3043 3077", "to_the_nearest_spectators_Å": ["H3–O(l) 3.26", "C8–O(l) 3.29", "C8–O(l) 3.34"], "structure_Å": "C1 0.00 0.00 0.01; C2 0.81 0.82 0.92; H3 1.58 0.32 1.53; C4 0.49 2.18 1.15; H5 0.94 2.75 1.97; C6 -0.63 2.71 0.41; C7 -1.94 2.23 0.24; C8 -2.72 1.36 1.02; H9 -2.76 1.37 2.12; Rh(s) -0.80 1.39 -1.45; Rh(s) 1.24 -0.31 -1.64; Rh(s) -2.13 -0.37 0.03; Rh(s) -0.01 -2.02 -0.08; Rh(s) 1.65 2.22 -0.70; Rh(s) -0.39 4.06 -0.95; Rh(s) -2.89 3.07 -1.43; Rh(s) -4.34 1.30 -0.11; O(l) 3.99 -1.33 0.09; O(l) -3.32 -1.86 0.65; O(l) -6.07 1.33 0.94"}, "run_times": ["a search for a fragment's layers with the learned potential PET-MAD (97 atoms): 5,657 s on 16 vCPUs (AMD EPYC).", "anneals by molecular dynamics, and relaxations with a learned potential, and not DFT (78 atoms): 107 s on one shared H100.", "relaxations with a learned potential, and not DFT, 2 runs (78 to 87 atoms): 2 s each on one shared H100.", "rev-vdW-DF2 relaxation of a slab in our DFT code, 11 runs (78 to 87 atoms): 58 to 138 s each on 16 vCPUs (AMD EPYC).", "rev-vdW-DF2 single point on a slab in our DFT code, with a search for lower electronic states, 3 runs (78 to 87 atoms): 56 to 489 s each on 16 vCPUs (AMD EPYC, Intel Xeon).", "a search for a fragment's poses with the learned potential PET-MAD (81 atoms): 1,140 s on 16 vCPUs (Intel Xeon).", "a search for a fragment's poses among spectators with the learned potential PET-MAD (87 atoms): 491 s on 16 vCPUs (AMD EPYC).", "r²SCAN+rVV10 single point on a slab in our DFT code, with a search for lower electronic states, 2 runs (78 to 87 atoms): 267 to 643 s each on 16 vCPUs (AMD EPYC, Intel Xeon).", "optB88-vdW single point on a slab in our DFT code, with a search for lower electronic states, 2 runs (78 to 87 atoms): 74 to 75 s each on 16 vCPUs (AMD EPYC, Intel Xeon).", "RPBE single point on a slab in our DFT code, with a search for lower electronic states, 2 runs (78 to 87 atoms): 55 to 69 s each on 16 vCPUs (AMD EPYC, Intel Xeon).", "rev-vdW-DF2 force constants of an adsorbate by finite differences in our DFT code, 2 runs (87 atoms): 473 to 1,330 s each on 16 vCPUs (AMD EPYC, Intel Xeon)."]}